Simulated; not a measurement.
{"formula": "Ba3V4O13", "space_group": "C2/c", "property": "the electronic and static permittivities, Born charges and optical vibrations at Γ", "method": {"name": "the dielectric response, starting from the crystal as relaxed in BLYP", "program": "our DFT code", "run_in": "BLYP", "as_run": ["Our DFT code calculated the response to a field and the vibrations at Γ by perturbation theory in BLYP, for the relaxed crystal."], "by_quantity": ["birefringence: BLYP, of the electrons alone, at long wavelengths; in size", "refractive index: BLYP, of the electrons alone, at long wavelengths"], "in_general": "Perturbation theory gives the electronic permittivity and, except in most magnets, the Born charges. Where it can't take the ground state's functional, another stands in. Harmonic vibrations give the ions' part. Against measurements, r²SCAN's electronic permittivity was typically 5% off (HSE06's 2%), at worst 31% high or 66% low, and the top frequency 3%. Across 120 crystals, r²SCAN's static permittivity was typically 4% off below 20, and 21% above. Our DFT code gives the electrons' response and force constants. A repeat uses VASP. Our own scripts take slopes where runs give only forces or Berry phases, impose symmetry and sum rules, find the modes, and apply Gonze and Lee's formulas."}, "notes": ["Our DFT code calculated the response to a field and the vibrations at Γ by perturbation theory in BLYP, for the relaxed crystal."], "values": {"electronic_permittivity": 3.32, "static_permittivity": 11.1, "refractive_index": 1.821, "birefringence": 0.047, "lowest_optical_vibration_at_Γ_in_cm⁻¹": 32, "highest_vibration_at_Γ_without_the_longitudinal_shift_in_cm⁻¹": 912, "highest_vibration_at_Γ_with_the_longitudinal_shift_in_cm⁻¹": 933}, "structure": {"cell": {"a": 15.976, "b": 9.276, "c": 10.518, "beta": 109.2}, "sites": [["Ba", "4e", 0, 0.0981, 0.25], ["Ba", "8f", 0.2011, 0.1892, 0.6869], ["V", "8f", 0.0864, 0.1964, -0.0114], ["V", "8f", 0.1087, 0.4726, 0.3554], ["O", "4e", 0, 0.4095, 0.25], ["O", "8f", 0.0222, 0.158, 0.5408], ["O", "8f", 0.0995, 0.3907, -0.0331], ["O", "8f", 0.1238, 0.1016, 0.8785], ["O", "8f", 0.1428, 0.1515, 0.1517], ["O", "8f", 0.1634, 0.3275, 0.4372], ["O", "8f", 0.1663, 0.4661, 0.76]], "relaxed_in": "BLYP", "starting_structure": "a measured one from the Crystallography Open Database"}, "notes_on_the_results": {"notes": ["Electronic permittivity ε∞, with the ions held: 3.40 along b, and from 3.23 to 3.32 in the plane of a and c, with a mean of 3.32. Well below the gap and above the vibrations, the mean gives a refractive index of 1.821, and the birefringence is 0.047.", "Born charges in e, as means over directions, with their range over an element's sites: Ba +2.73 to +3.01, V +3.23 to +3.56, O −2.04 to −1.46.", "Static permittivity, with the ions free and the cell held: 12.3 along b, and from 9.70 to 11.2 in the plane of a and c, with a mean of 11.1. Of the 7.74 that the ions add to the mean, 1.13 comes from the vibration at 102 cm⁻¹ (kinetic energy 54% O, 24% Ba and 21% V), 1.09 from that at 124 cm⁻¹ (46% Ba, 39% O and 15% V) and 0.72 from that at 40 cm⁻¹ (48% Ba, 30% O and 22% V). The polar vibrations' mean frequency, weighted by what each adds and taken over inverse squares, is 77 cm⁻¹.", "Optical vibrations at Γ, without the longitudinal shift, run from 32 to 912 cm⁻¹, and number 117. The lowest one's kinetic energy is 40% Ba, 39% O and 21% V, and the highest one's 83% O and 17% V. With the field that a long polar wave brings, the highest frequency in any direction is 933 cm⁻¹, and that vibration's kinetic energy is 77% O and 23% V."]}, "run_times": {"this_calculation": ["Our DFT code, BLYP DFPT Γ-point phonons, permittivity and Born charges with their ground state (40 atoms, 24 k-points, further k-points of its own for the field's response): 2.6 min on 16 vCPUs (AMD EPYC)."]}}